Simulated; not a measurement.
{"formula": "Rb2MnGeI6", "space_group": "P1", "property": "relaxed structure and formation energy", "method": {"name": "r²SCAN+U+rVV10 (U = 1.7 eV on Mn)", "program": "our DFT code", "known_error": "On oxides and halides with a U in our tests, it missed measured formation enthalpies by 0.03 eV per atom and volumes by 2% on average. Its competing phases and elements may have used any of our builds. Put on one zero, their energies agreed within 0.13 meV per atom in nine of ten, but about one magnetic run in fifty ended in another state."}, "notes": ["A learned potential took the relaxation's first steps, and DFT finished it. No distortion of lower symmetry was looked for, except any that an order of spins or orbitals brings, so the crystal may be unstable against one.", "The values with spin–orbit coupling rest on a further run, with no atom moved and the spins started along c. All the others leave it out. In our tests on six compounds, our DFT code and VASP differed by 0.01 eV per atom on average in the coupling's effect on the formation energy.", "The hull is built from a list of measured and predicted phases of these elements, in the same method. Most of those were relaxed by a learned potential and then loosely by DFT, which in a few left the potential's cell as it was.", "The energies of the metals with a U, and of O₂, F₂ and Cl₂, each have a shift that is fitted to measured formation enthalpies.", "A label such as Rb1 counts that element's sites, in the structure's order.", "Our list of phases has no other structure of this formula, so none was compared.", "Its gap is called direct or indirect in the zone of the magnetic cell, which is twice as large as the crystal's primitive cell and folds its bands.", "In our tests on five chlorides and bromides, the gap in r²SCAN with a U was up to 1.5 eV too narrow.", "With spin–orbit coupling a gap in r²SCAN+U+rVV10 is usually too narrow, so it needn't be nearer the real one than the gap without.", "r²SCAN+U+rVV10 can choose the wrong magnetic order, or give one to a crystal that really has none."], "caution": "Some of these results are doubtful; see the notes after them.", "structure": {"cell": {"a": 7.909, "b": 8.165, "c": 8.427, "alpha": 60.93, "beta": 78.71, "gamma": 62.92}, "sites": [["Rb", "1a", 0, 0, 0], ["Rb", "1a", 0.3685, 0.157, 0.3443], ["Mn", "1a", 0.579, 0.7472, 0.0007], ["Ge", "1a", 0.1186, 0.6012, 0.6375], ["I", "1a", 0.3997, 0.7311, 0.7742], ["I", "1a", 0.422, 0.5991, 0.3289], ["I", "1a", 0.5072, 0.1385, 0.9061], ["I", "1a", 0.8765, 0.0073, 0.4559], ["I", "1a", 0.9608, 0.515, 0.0059], ["I", "1a", 0.9431, 0.4416, 0.5442]], "relaxed_in": "r²SCAN+U+rVV10 (U = 1.7 eV on Mn)", "before_relaxation": {"source": "a calculated one from the Alexandria database", "space_group": "P1", "cell": {"a": 8.027, "b": 8.626, "c": 8.628, "alpha": 60.14, "beta": 77.39, "gamma": 63.2}, "sites": [["Rb", "1a", 0, 0, 0], ["Rb", "1a", 0.3595, 0.1793, 0.3569], ["Mn", "1a", 0.5748, 0.7636, 0.009], ["Ge", "1a", 0.1338, 0.6141, 0.6447], ["I", "1a", 0.4106, 0.7472, 0.7831], ["I", "1a", 0.4363, 0.5898, 0.3349], ["I", "1a", 0.4933, 0.1323, 0.9333], ["I", "1a", 0.9087, 0.0029, 0.4479], ["I", "1a", 0.9513, 0.5623, 0.0038], ["I", "1a", 0.9554, 0.4553, 0.5674]]}}, "values": {"formation_energy_eV_per_atom": -1.004, "energy_above_hull_meV_per_atom": 40, "band_gap_eV": 2.65, "gap_is_direct": false, "least_direct_gap_eV": 2.82, "density_g_per_cm3": 4.16, "volume_Å3_per_atom": 42.33, "magnetic_order": "antiferromagnetic", "kind_of_order_is_decided_in_this_method": true, "net_moment_μB_per_formula_unit": 0.0, "formation_energy_with_spin_orbit_eV_per_atom": -0.99, "band_gap_with_spin_orbit_eV": 2.54, "dimensions_of_bonding": 3, "is_polar": true, "nearest_neighbours_Å": {"Mn–I": 2.67, "Ge–I": 2.7, "Rb–I": 3.55}, "neighbours": {"Rb1": "8 I at 3.66 to 4.47 Å and 1 Mn at 4.08 Å [2 more I at 4.77 to 4.84 Å]", "Rb2": "8 I (6 at 3.55 to 3.80 and 2 at 4.39 to 4.44 Å) [2 more I at 4.88 to 4.98 Å]", "Mn": "4 I at 2.67 to 2.73 Å [MnI₄ tetrahedron, angles 105 to 113°]", "Ge": "5 I at 2.70 to 3.42 Å [1 more I at 3.56 Å]", "I1": "1 Mn at 2.67 Å, 1 Ge at 3.42 Å and 2 Rb at 3.55 and 3.72 Å", "I2": "1 Mn at 2.72 Å, 1 Ge at 3.18 Å (Mn–I–Ge 158°) and 3 Rb (1 at 3.76, 1 at 3.79 and 1 at 4.44 Å)", "I3": "1 Mn at 2.69 Å and 3 Rb (1 at 3.66, 1 at 3.70 and 1 at 4.47 Å)", "I4": "1 Ge at 2.73 Å and 3 Rb (2 at 3.80 and 1 at 4.39 Å)", "I5": "1 Mn at 2.73 Å, 1 Ge at 2.97 Å (Mn–I–Ge 113°) and 3 Rb (1 at 3.74, 1 at 4.09 and 1 at 4.10 Å)", "I6": "1 Ge at 2.70 Å and 2 Rb at 3.70 and 3.74 Å"}, "lowest_mixture_of_other_formulas": [{"formula": "RbGeI3", "space_group": "P2_12_12_1", "share_of_atoms": 0.5, "formation_energy_eV_per_atom": -0.89, "structure_is_from": "the Materials Project"}, {"formula": "Rb2MnI4", "space_group": "P2_1", "share_of_atoms": 0.35, "formation_energy_eV_per_atom": -1.347, "structure_is_by_analogy": true}, {"formula": "MnI2", "space_group": "P-3m1", "share_of_atoms": 0.15, "formation_energy_eV_per_atom": -0.848, "structure_is_from": "the Materials Project"}], "energy_above_that_mixture_meV_per_atom": 40}, "notes_on_the_results": {"notes": ["Through its 4 I, Mn shares corners with 3 Ge. Through its 5 I, Ge shares corners with 3 Mn. That count leaves out Rb.", "The formation energy is relative to bcc Rb, Mn's fitted energy, diamond Ge and solid I₂.", "The spins lie 7.9 Å or more apart and hardly couple, so they would be paramagnetic at all but the lowest temperatures.", "Occupations of the d shells' natural orbitals, out of 1 for each spin, with U = 1.7 eV on Mn: Mn, majority 1.00 × 4, 0.99 and minority 0.09, 0.08, 0.07, 0.04, 0.03.", "Its band edges weren't searched for again with spin–orbit coupling, so its gap with that may be too wide."]}, "run_times": {"relaxation_and_ground_state": ["The learned potential PET-OMat, first guess at the structure, which DFT may not use (10 atoms): 10 s on 4 vCPUs (AMD EPYC).", "Our DFT code, r²SCAN+U+rVV10 single point, 14 runs (spin-polarised): from 9 s to 32 s (both of those: 10 atoms, 24 k-points, light settings) on 16 vCPUs (Intel Xeon), summing to 4.0 min.", "Our DFT code, r²SCAN+U+rVV10 relaxation, 4 runs (spin-polarised): from 49 s (10 atoms, 120 k-points, 2 steps) to 87 s (20 atoms, 60 k-points, 2 steps) on 16 vCPUs (Intel Xeon), summing to 4.1 min.", "Our DFT code, r²SCAN+U+rVV10 single point with band energies, 3 runs (20 atoms, spin-polarised): from 61 s (12 k-points, bands at 12 k-points) to 4.4 min (60 k-points, bands at 70 k-points) on 16 vCPUs (Intel Xeon), summing to 7.3 min.", "Our DFT code, r²SCAN+U+rVV10+SOC single point with band energies (20 atoms, 12 k-points, bands at 12 k-points): 2.0 min on 16 vCPUs (Intel Xeon).", "Together these used 4.7 vCPU-hours."]}}